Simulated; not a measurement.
{"formula": "Zr2IrGe", "space_group": "P2_1/m", "property": "orbital make-up of the electronic states", "method": {"name": "r²SCAN, with Löwdin's projections of the states", "program": "our DFT code", "known_error": "In our tests on 61 crystals, our DFT code and VASP agreed within 0.05 eV on a centre and 1 point on a share nine times in ten, but another choice of orbitals often changes a share by 10 to 60% of itself, and typically moves a centre by 0.1 eV, or by 0.3 for an early metal's d and 0.7 for a metal's p."}, "notes": ["Our DFT code projects the states on free atoms' orbitals, made orthogonal by Löwdin's method, and our own script averages over energy, so counts and shares are approximate.", "A shell's centre is the mean energy of the middle 80% of its filled states, over all its element's atoms, and its marks are the means around their 10% and 90% points. Its count includes its share of the bonds, so a formally empty shell has one too.", "Energies are from the Fermi level, and states are counted down to −12 eV, or −17 for Zr 4d, Ge 4s and Ge 4p. A shell may have gaps between its marks, so its centre is a mean and needn't be a level. Weight in a distant band can pull a mark far out, and the centre too.", "Densities of states are of both spins, and are converged to about 5%, except beside narrow peaks and in dips. Those at the Fermi level are averaged over about 0.1 eV, so beside a steep edge they take in its tail.", "The rest of the states lies in shells that aren't named, such as most elements' outer s, or in no orbital, as between the atoms. Most metals' empty p shells aren't projected on, so their neighbours' counts and shares take in part of that weight.", "These states are calculated without spin–orbit coupling, which would split Ir 5d."], "structure": {"cell": {"a": 5.447, "b": 3.982, "c": 7.605, "beta": 111.3}, "sites": [["Zr", "2e", 0.2047, 0.25, 0.4389], ["Zr", "2e", 0.2254, 0.25, 0.9136], ["Ir", "2e", 0.6627, 0.25, 0.2897], ["Ge", "2e", 0.6776, 0.25, 0.7934]], "relaxed_in": "r²SCAN", "starting_structure": "a calculated one from the Alexandria database"}, "values": {"filled_shells": {"Zr 4d": {"electrons_per_atom": 3.0, "centre_eV": -2.44, "lower_mark_eV": -5.4, "upper_mark_eV": -0.4}, "Ir 5d": {"electrons_per_atom": 7.9, "centre_eV": -3.34, "lower_mark_eV": -4.5, "upper_mark_eV": -1.7}, "Ge 4s": {"electrons_per_atom": 1.4, "centre_eV": -9.14, "lower_mark_eV": -10.0, "upper_mark_eV": -4.1}, "Ge 4p": {"electrons_per_atom": 3.2, "centre_eV": -3.12, "lower_mark_eV": -5.4, "upper_mark_eV": -0.8}}, "states_at_the_fermi_level_per_eV_per_atom": 0.82, "mean_states_per_eV_per_atom_in_ranges_from_the_fermi_level": {"−1.5 to 0 eV": 0.67, "−0.3 to 0 eV": 0.69, "0 to 0.3 eV": 0.74, "0 to 1.5 eV": 0.65}, "shares_at_the_fermi_level_percent": {"Zr 4d": 65, "Ir 5d": 12, "Ge 4p": 10, "Ge 4s": 1, "the rest": 12}, "states_at_the_fermi_level_per_eV_per_atom_of_its_element": {"Zr 4d": 1.06, "Ir 5d": 0.39, "Ge 4s": 0.018, "Ge 4p": 0.34}}, "ground_state": {"method": "r²SCAN", "program": "our DFT code", "energy_above_hull_meV_per_atom": 23, "magnetic_order": "none"}, "notes_on_the_results": {"notes": ["Within 1.5 eV of the Fermi level the density of states, per eV and atom and averaged over about 0.1 eV, is highest (0.93) at −1.40 eV. It stays above half of that from −2.28 to −0.68 eV, which reaches beyond those 1.5 eV. Within 1.5 eV of the Fermi level it is lowest (0.44) at −0.60 eV."]}, "run_times": {"this_property": ["Our DFT code, r²SCAN single point with density of states (8 atoms, 315 k-points, 2,210-point k-mesh for the density of states): 38 s on 16 vCPUs (AMD EPYC)."]}}